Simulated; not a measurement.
{"conductor": "NiAl (CsCl type)", "boundary": "Σ9 (221)[1-10] symmetric tilt boundary", "disorientation_deg": 38.9, "guest": "N as an interstitial", "series": ["The resistance that guests add to the Σ9 (221)[1-10] symmetric tilt boundary of NiAl (CsCl type)", "The resistance that N adds to conductors' grain boundaries"], "method": "Landauer transmission at zero bias between two semi-infinite perfect crystals, from plane-wave PAW DFT in our DFT code, in r²SCAN, PBEsol and LAK (the meta-GGA of Lebeda, Aschebrock and Kümmel), all on one structure. The junction's potential comes from a slab of 103 atoms, with about 15 Å or more of each crystal, k-points that span 38 Å or more, a Gaussian smearing of 0.1 eV and no search for lower electronic states. Each crystal's potential comes from a bulk run of its own. The plane waves fade out smoothly around 510 eV in r²SCAN, 480 eV in PBEsol and 570 eV in LAK. The conductance per area, G, is averaged over the electrons' energies at 300 K, with the atoms at rest, and is summed over 708 inequivalent k-points in r²SCAN, which the program refined. With G₁ and G₂ the perfect crystals' ballistic conductances, the specific resistance is 1/G − (1/G₁ + 1/G₂)/2, a formula that takes the arriving electrons' directions to be randomised. 1 fΩ m² is 10⁻¹⁵ Ω m². Those sizes and methods are of the cell with 4.06 guests per nm². The clean boundary has the same cutoffs, in its own repeat.", "structure_found_by": "The clean boundary is flat, ordered and at 0 K. 5,180 trials on interatomic potentials, ranked by the learned potential PET-MAD, proposed its forms, at the crystal's own composition. r²SCAN relaxed the best in a periodic bicrystal, whose boundaries are about 14 Å apart, and this is the lowest that ended soundly, or the simplest that ties with it. It was then set between two perfect crystals at r²SCAN's lattice, which were held at the offset of that bicrystal's grains, and r²SCAN relaxed the 20 Å between them again, in a slab with about 7 Å or more of each. At 1.35 guests per nm², a learned potential proposed the guest's sites, r²SCAN relaxed 6 of them, and the lowest sound one was taken. Each denser cell starts from that site in a smaller repeat, with no new search, so it needn't be the lowest form at its coverage, and whether it would form wasn't calculated. Every cell was relaxed as a bicrystal with guests at one of its two boundaries, whose grains could part and slide, and then between perfect crystals as the clean one was. The guests are an ordered array, and not a random one. The dilute guest had no moment over 0.1 μB, so no cell has spin.", "tests": "On 15 ordered grain boundaries in 11 conductors, 25 Å of each crystal in the slab changed the resistance by at most 0.5%. Relaxing a region about 10 Å thicker around each of those boundaries changed its resistance by at most 2%. As a second code, SIESTA with TBtrans repeated 200 of our smaller ordered boundaries in PBEsol, on the same structures and by the same formula. Of those, 95 had a guest, and 183 were drawn at random. It gave no result on 2 more. Our DFT code's whole resistance differed from SIESTA's by a median 1.3%, and by at most 20%. In seven null tests, in which the guest was the host's own atom in a shaken supercell, the resistance came within 1.5% of the clean boundary's, and our margin for a real change is twice that. Without the refined run, what the guests add in the main method moved by a median 0.2% of the clean boundary's resistance, and by at most 3%, in 51 cells of 19 cases. A null test at copper's coherent twin was then 3.6% off, so without that run the margin is 7% at a boundary that reflects under a tenth.", "lab_check": "We found no usable measurement of what a known amount of an impurity adds to a boundary's resistance. On elemental metals' clean boundaries this method missed its lab check, as in earlier studies, since real polycrystals resisted up to several times as much.", "doubts": ["Some of these results are doubtful; see the notes after them."], "the_dilute_site": {"about": "In r²SCAN, PBEsol and RPBE, on r²SCAN's structures, scaled to each method's lattice, at a fixed length and at 0 K. A negative energy favours the boundary over the guest's lowest such site in the bulk. In 20 tests, twice the area moved such an energy by about 0.04 eV on average (3 to 6% of the mean size), and by 0.2 eV at most. The lab check above isn't of these energies.", "sort": "an added atom", "distance_from_the_boundary's_plane_A": 0.34, "segregation_energy_eV": {"r²SCAN": -1.35, "PBEsol": -1.28, "RPBE": -1.21}}, "by_coverage": [{"guests_per_nm2": 1.35, "guests'_spacing_along_their_rows_and_between_those_A": [8.6, 8.6], "doubts": ["Some of these results are doubtful; see the notes after them."], "results": {"r²SCAN": {"specific_resistance_fOhm_m2": 1.25, "conductance_per_fOhm_m2": 0.4562, "perfect_crystal's_ballistic_conductance_per_fOhm_m2": 1.06, "percent_of_channels_reflected": 57.0, "program's_estimate_of_the_k_sum's_error_in_the_conductance_percent": 0.8}, "PBEsol": {"specific_resistance_fOhm_m2": 1.18, "conductance_per_fOhm_m2": 0.4708, "perfect_crystal's_ballistic_conductance_per_fOhm_m2": 1.06, "percent_of_channels_reflected": 55.8, "program's_estimate_of_the_k_sum's_error_in_the_conductance_percent": 0.8}, "LAK": {"specific_resistance_fOhm_m2": 1.32, "conductance_per_fOhm_m2": 0.4406, "perfect_crystal's_ballistic_conductance_per_fOhm_m2": 1.06, "percent_of_channels_reflected": 58.4, "program's_estimate_of_the_k_sum's_error_in_the_conductance_percent": 0.7}}, "clean_boundary's_specific_resistance_fOhm_m2": {"r²SCAN": 1.11, "PBEsol": 1.06, "LAK": 1.18}, "added_resistance_fOhm_m2": {"r²SCAN": 0.13, "PBEsol": 0.12, "LAK": 0.15}, "added_as_percent_of_the_clean": {"r²SCAN": 12, "PBEsol": 12, "LAK": 12}, "agreement": "All 3 methods with a value have it raise the resistance, by 12%.", "in_r²SCAN": {"guest's_neighbours_within_1.25_times_its_shortest_bonds_A": {"Al": [1.93, 1.96, 2.06, 2.06, 2.11], "Ni": [1.94]}, "widening_over_the_clean_boundary_A": 0.07, "grains'_slide_from_the_start_A": 0.01, "largest_change_in_a_distance_under_3.5_A_from_the_start_A": 0.02, "guest's_Bader_charge_e": -2.48}, "notes_on_the_results": {"doubts": ["In r²SCAN and PBEsol and LAK this cell or the clean one lacks the second, refined self-consistent run, so their difference is less sure."]}}, {"guests_per_nm2": 4.06, "guests'_spacing_along_their_rows_and_between_those_A": [4.0, 6.1], "doubts": ["Some of these results are doubtful; see the notes after them."], "results": {"r²SCAN": {"specific_resistance_fOhm_m2": 1.66, "conductance_per_fOhm_m2": 0.3845, "perfect_crystal's_ballistic_conductance_per_fOhm_m2": 1.06, "percent_of_channels_reflected": 63.7, "program's_estimate_of_the_k_sum's_error_in_the_conductance_percent": 0.7}, "PBEsol": {"specific_resistance_fOhm_m2": 1.54, "conductance_per_fOhm_m2": 0.4032, "perfect_crystal's_ballistic_conductance_per_fOhm_m2": 1.06, "percent_of_channels_reflected": 62.1, "program's_estimate_of_the_k_sum's_error_in_the_conductance_percent": 0.7}, "LAK": {"specific_resistance_fOhm_m2": 1.8, "conductance_per_fOhm_m2": 0.3645, "perfect_crystal's_ballistic_conductance_per_fOhm_m2": 1.06, "percent_of_channels_reflected": 65.5, "program's_estimate_of_the_k_sum's_error_in_the_conductance_percent": 0.7}}, "clean_boundary's_specific_resistance_fOhm_m2": {"r²SCAN": 1.11, "PBEsol": 1.06, "LAK": 1.18}, "added_resistance_fOhm_m2": {"r²SCAN": 0.54, "PBEsol": 0.48, "LAK": 0.62}, "added_as_percent_of_the_clean": {"r²SCAN": 49, "PBEsol": 45, "LAK": 52}, "agreement": "All 3 methods with a value have it raise the resistance, by 45% to 52%.", "in_r²SCAN": {"guest's_neighbours_within_1.25_times_its_shortest_bonds_A": {"Al": [1.95, 1.99, 2.04, 2.05, 2.1], "Ni": [1.95]}, "widening_over_the_clean_boundary_A": 0.19, "grains'_slide_from_the_start_A": 0.07, "largest_change_in_a_distance_under_3.5_A_from_the_start_A": 0.18, "guest's_Bader_charge_e": -2.51}, "notes_on_the_results": {"doubts": ["In r²SCAN and PBEsol and LAK this cell or the clean one lacks the second, refined self-consistent run, so their difference is less sure."]}}], "the_boundary": {"about": "In r²SCAN, for the clean boundary in the periodic bicrystal. A bond joins unlike atoms within 3.1 Å. An atom is disturbed if its neighbours lie, as a root mean square, over a tenth of the shortest bond from their places in either grain.", "lattice_constants_A": [2.864, 2.864, 2.864], "energy_J_m2": 1.198, "excess_volume_A3_per_A2": 0.5, "repeat's_area_A2": 24.6, "the_boundary's_plane_is": "no mirror or glide plane", "disturbed_atoms_per_nm2": 61.0, "net_bonds_missing_per_nm2": 24.4, "shortest_distances_A": {"bicrystal": {"Al–Al": 2.65, "Al–Ni": 2.34, "Ni–Ni": 2.4}, "bulk": {"Al–Al": 2.86, "Al–Ni": 2.48, "Ni–Ni": 2.86}}}, "structure_at_4.06_guests_per_nm2": {"guest's_place_among_the_atoms_between_counted_from_0": 19, "repeat_in_the_plane_A": [[4.05, 0.0, 0.0], [2.025, 6.075, 0.0]], "lower_crystal": {"fills_the_heights_below_A": 4.282, "vectors_A": [[4.05, 0.0, 0.0], [-2.025, 6.075, 0.0], [0.0, -2.7, 0.9546]], "atoms_A": [["Ni", 2.026, 4.862, 4.521], ["Al", 2.026, 4.187, 6.908]]}, "atoms_between_A": [["Ni", 2.026, 4.862, 4.518], ["Al", 4.051, 3.513, 5.002], ["Ni", 2.026, 2.159, 5.468], ["Al", 4.051, 0.818, 5.959], ["Ni", 4.051, 5.547, 6.419], ["Al", 2.026, 4.19, 6.906], ["Ni", 4.051, 2.852, 7.397], ["Al", 2.026, 1.498, 7.862], ["Ni", 4.05, 0.14, 8.353], ["Al", 4.05, 4.873, 8.779], ["Ni", 2.025, 3.529, 9.32], ["Al", 4.05, 2.12, 9.769], ["Ni", 2.025, 0.773, 10.208], ["Al", 2.025, 5.545, 10.846], ["Ni", 4.05, 4.109, 11.034], ["Al", 2.024, 2.81, 11.736], ["Ni", 4.049, 1.552, 12.175], ["Ni", 2.024, 0.064, 12.526], ["Al", 4.05, 3.809, 13.47], ["N", 2.025, 3.545, 13.587], ["Al", 2.024, 5.644, 13.686], ["Al", 2.022, 1.722, 14.271], ["Ni", 4.048, 5.61, 15.233], ["Ni", 2.021, 4.016, 15.483], ["Al", 4.048, 0.423, 16.264], ["Ni", 2.023, 1.804, 16.733], ["Al", 4.048, 3.274, 16.845], ["Ni", 2.023, 4.439, 17.771], ["Al", 4.048, 5.833, 18.026], ["Ni", 4.047, 1.171, 18.554], ["Al", 2.022, 2.468, 19.066], ["Ni", 4.047, 3.843, 19.495], ["Al", 2.022, 5.218, 20.016], ["Ni", 2.022, 0.481, 20.468], ["Al", 4.047, 1.826, 20.953], ["Ni", 2.022, 3.187, 21.43], ["Al", 4.046, 4.527, 21.899], ["Ni", 2.021, 5.871, 22.393], ["Al", 2.021, 1.15, 22.857], ["Ni", 4.046, 2.497, 23.333], ["Al", 2.021, 3.845, 23.818]], "upper_crystal": {"fills_the_heights_above_A": 24.053, "vectors_A": [[-4.05, 0.0, 0.0], [2.025, -6.075, 0.0], [0.0, 2.7, 0.9546]], "atoms_A": [["Ni", 4.046, 1.147, 18.564], ["Al", 4.046, 1.822, 20.951]]}}, "notes_on_the_results": {"doubts": ["Few or none of the search's random starts led straight to this form, so a lower one may well exist."]}, "run_times": ["r²SCAN relaxation between two leads, in our DFT code (70 atoms): 10 s on one H200.", "r²SCAN relaxation of a bicrystal and its third vector, in our DFT code, 2 runs (168 to 169 atoms): 82 to 155 s each on 32 vCPUs (AMD EPYC 9755).", "r²SCAN relaxation between two leads, in our DFT code, 2 runs (71 to 211 atoms): 91 to 695 s each on 32 vCPUs (AMD EPYC 9755, Intel Xeon).", "r²SCAN transmission in our DFT code (307 atoms): 256 s on one H100.", "PBEsol transmission in our DFT code (307 atoms): 247 s on one H100.", "LAK transmission in our DFT code (307 atoms): 608 s on one H100.", "r²SCAN transmission in our DFT code, 2 runs (102 to 103 atoms): 627 to 1,230 s each on 32 vCPUs (AMD EPYC 9755, Intel Xeon).", "PBEsol transmission in our DFT code, 2 runs (102 to 103 atoms): 503 to 990 s each on 32 vCPUs (Intel Xeon).", "LAK transmission in our DFT code, 2 runs (102 to 103 atoms): 718 to 1,860 s each on 32 vCPUs (Intel Xeon).", "r²SCAN relaxation of a bicrystal and its third vector, in our DFT code, 2 runs (56 to 57 atoms): 69 to 87 s each on 16 vCPUs (AMD EPYC 9755, Intel Xeon 6975P-C)."]}